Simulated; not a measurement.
{"material": "amorphous Sc₀.₅Ti₀.₅O₁.₂₇N₀.₃₂ on monolayer WS₂", "family": "amorphous insulators on monolayer channels", "design": {"channel": "WS2", "host": "Ti", "guest": "Sc", "share": 0.5, "nitrogen": 0.2}, "what": "one cell of amorphous Sc₀.₅Ti₀.₅O₁.₂₇N₀.₃₂", "formula": "Sc21Ti21N13O54", "method": "Quenched from the melt with the learned potential PET-MAD, which also gave the vibrations, and relaxed with its cell in r²SCAN (our DFT code). The gap with vibrations is from one snapshot, so its difference from the gap at rest is noisy. A gap is at Γ. It passes over one filled level for every 20 anions, and up to as many empty ones that are spread over fewer than ten atoms. The optical permittivity is from r²SCAN in VASP.", "check_against_measurements": {"summary": "This method failed its check, against 20 barriers for holes by photoemission on MoS₂ and WS₂ of one or more layers. A change of insulator was 1.31 eV off (root mean square), where 0.5 was allowed and predicting no change gives 1.28. The values were 1.0 eV off, and the worst, one each of TiO₂ and ZnO, 2.5 eV. Three changes of channel on silica were 0.95 eV off, against 0.57. Six conduction edges by internal photoemission were from 0.4 eV too low to 1.4 eV too high. These figures are from before hydrogen was tethered to the anions in the melt. The channel's gap, which the barrier for electrons subtracts, is unchecked, as are the density, the permittivity and the bonds.", "properties": {}}, "caveats": ["By our own rule, a cell is partly crystallised if its cations' strongest Bragg peak is over half a perfect crystal's. Glassy ones have 0.15 to 0.4 of it, and some lie between.", "The hybrid's gaps of these glasses can miss those of real films by about 2 eV either way. Silica's is 9.9 eV against a measured 8.9 (Afanas'ev and Stesmans, 2000)."], "quench_ps": 13.8, "partly_crystallised": false, "density_g_cm3": 3.533, "optical_permittivity_zz": 5.171, "gap_ev": {"r2scan": 2.868, "hse06": 3.849, "dielectric_dependent_pbe0": 4.128, "dielectric_dependent_pbe0_with_vibrations": 3.934}, "cations": {"Sc": {"anions_around": 5.81, "median_bond_angstrom": 2.134}, "Ti": {"anions_around": 5.19, "median_bond_angstrom": 1.926}}, "largest_force_left_ev_angstrom": 0.029, "structure_from_learned_potential": {"lattice_angstrom": [[11.231, 0.0, 0.0], [0.0, 11.231, 0.0], [0.0, 0.0, 11.231]], "sites_fractional": [["Sc", 0.6701, 0.9343, 0.6119], ["O", 0.4196, 0.6524, 0.568], ["O", 0.6317, 0.1537, 0.3566], ["Ti", 0.43, 0.494, 0.0765], ["Ti", 0.9987, 0.2253, 0.9111], ["O", 0.2126, 0.4042, 0.6945], ["N", 0.8026, 0.6369, 0.5831], ["Ti", 0.2168, 0.4811, 0.2886], ["Ti", 0.4029, 0.8102, 0.4769], ["O", 0.8791, 0.6994, 0.8545], ["O", 0.2487, 0.8314, 0.5352], ["O", 0.8657, 0.1219, 0.8925], ["N", 0.7426, 0.1496, 0.0994], ["Ti", 0.7673, 0.7494, 0.1442], ["N", 0.6933, 0.6449, 0.0316], ["Sc", 0.2723, 0.5503, 0.5927], ["Ti", 0.8937, 0.1295, 0.1682], ["Ti", 0.6841, 0.5033, 0.1347], ["O", 0.5245, 0.0666, 0.1659], ["O", 0.6829, 0.7839, 0.7297], ["N", 0.0312, 0.1972, 0.7434], ["O", 0.4665, 0.2517, 0.5753], ["N", 0.5989, 0.3982, 0.0297], ["Ti", 0.0788, 0.3181, 0.6472], ["Sc", 0.4585, 0.5816, 0.3704], ["O", 0.0744, 0.9988, 0.0256], ["Sc", 0.3915, 0.6891, 0.8748], ["O", 0.2431, 0.0779, 0.6217], ["N", 0.7659, 0.6319, 0.2675], ["O", 0.9599, 0.4449, 0.6427], ["N", 0.7651, 0.9387, 0.4317], ["Ti", 0.991, 0.3195, 0.3744], ["Sc", 0.6591, 0.9822, 0.0518], ["Ti", 0.8571, 0.7604, 0.7039], ["Ti", 0.5731, 0.4565, 0.8501], ["Sc", 0.8676, 0.11, 0.7105], ["Sc", 0.2182, 0.4552, 0.8667], ["O", 0.0063, 0.2127, 0.0891], ["O", 0.9224, 0.4732, 0.4012], ["O", 0.4019, 0.4733, 0.9024], ["O", 0.0952, 0.2835, 0.4903], ["Sc", 0.402, 0.089, 0.569], ["O", 0.0112, 0.708, 0.6602], ["O", 0.6837, 0.1186, 0.6089], ["Ti", 0.8937, 0.5189, 0.9424], ["Sc", 0.7389, 0.4719, 0.4007], ["O", 0.7561, 0.4984, 0.8386], ["O", 0.5011, 0.987, 0.6882], ["O", 0.5534, 0.8513, 0.9396], ["Sc", 0.5968, 0.9781, 0.3339], ["Sc", 0.172, 0.2852, 0.1175], ["O", 0.375, 0.6512, 0.0492], ["Sc", 0.7503, 0.7413, 0.4198], ["O", 0.1464, 0.7782, 0.008], ["N", 0.3675, 0.7402, 0.3367], ["Sc", 0.9555, 0.5872, 0.2433], ["O", 0.7734, 0.2773, 0.745], ["O", 0.9527, 0.7036, 0.4033], ["O", 0.3606, 0.0674, 0.9322], ["O", 0.135, 0.5975, 0.4988], ["Ti", 0.7892, 0.4282, 0.6848], ["Ti", 0.686, 0.7523, 0.9055], ["O", 0.3234, 0.4761, 0.419], ["O", 0.5491, 0.6305, 0.818], ["N", 0.0879, 0.3813, 0.2587], ["Ti", 0.9162, 0.0031, 0.4032], ["O", 0.2782, 0.158, 0.1715], ["Ti", 0.5987, 0.2812, 0.6542], ["Sc", 0.5973, 0.6425, 0.6287], ["N", 0.8896, 0.1863, 0.3251], ["O", 0.142, 0.8578, 0.2437], ["O", 0.9266, 0.9735, 0.2239], ["O", 0.11, 0.8855, 0.7891], ["O", 0.775, 0.8591, 0.9959], ["Sc", 0.1326, 0.7674, 0.4029], ["O", 0.9071, 0.3558, 0.9173], ["Sc", 0.0861, 0.7106, 0.8392], ["Sc", 0.6202, 0.2357, 0.1952], ["O", 0.3523, 0.8569, 0.8338], ["Sc", 0.7111, 0.222, 0.9198], ["N", 0.6132, 0.4536, 0.6752], ["Sc", 0.2744, 0.7512, 0.1635], ["O", 0.2439, 0.6255, 0.7835], ["O", 0.6146, 0.5839, 0.4497], ["O", 0.9044, 0.1158, 0.5317], ["O", 0.5589, 0.289, 0.8178], ["Ti", 0.7572, 0.1839, 0.4656], ["O", 0.8701, 0.4956, 0.1005], ["O", 0.8487, 0.9254, 0.683], ["Ti", 0.3737, 0.0582, 0.0998], ["O", 0.5281, 0.5405, 0.2065], ["O", 0.6642, 0.8669, 0.2077], ["O", 0.0399, 0.9195, 0.4684], ["N", 0.7456, 0.3349, 0.5248], ["Ti", 0.9663, 0.597, 0.5369], ["O", 0.5887, 0.8039, 0.5078], ["N", 0.3019, 0.4288, 0.1523], ["Sc", 0.2106, 0.9345, 0.927], ["O", 0.4459, 0.9742, 0.4342], ["O", 0.9364, 0.7394, 0.1356], ["Sc", 0.1379, 0.9461, 0.6236], ["O", 0.3265, 0.9088, 0.0989], ["O", 0.1466, 0.6269, 0.2514], ["O", 0.6084, 0.0707, 0.9029], ["Ti", 0.4748, 0.973, 0.8479], ["O", 0.7033, 0.3807, 0.2566], ["O", 0.0544, 0.5424, 0.9121], ["Ti", 0.0388, 0.8769, 0.1229], ["O", 0.1572, 0.3041, 0.9398]]}, "structure_after_r2scan": {"lattice_angstrom": [[11.27, 0.018, -0.049], [0.018, 11.127, 0.19], [-0.049, 0.19, 11.23]], "sites_fractional": [["Sc", 0.669, 0.9343, 0.6093], ["O", 0.4203, 0.654, 0.5663], ["O", 0.6265, 0.1535, 0.3568], ["Ti", 0.4278, 0.4991, 0.0803], ["Ti", 0.0132, 0.1756, 0.9225], ["O", 0.2137, 0.4021, 0.6962], ["N", 0.8003, 0.6283, 0.5842], ["Ti", 0.2163, 0.4836, 0.2935], ["Ti", 0.3986, 0.8118, 0.4709], ["O", 0.8783, 0.7146, 0.8534], ["O", 0.2452, 0.826, 0.5299], ["O", 0.8675, 0.1028, 0.8937], ["N", 0.7383, 0.1558, 0.0991], ["Ti", 0.767, 0.754, 0.144], ["N", 0.6871, 0.653, 0.0348], ["Sc", 0.2697, 0.5539, 0.5941], ["Ti", 0.8873, 0.1412, 0.1762], ["Ti", 0.6842, 0.5081, 0.1371], ["O", 0.5244, 0.0653, 0.1613], ["O", 0.6815, 0.7827, 0.724], ["N", 0.037, 0.1854, 0.7533], ["O", 0.4705, 0.2547, 0.5808], ["N", 0.5958, 0.4049, 0.0342], ["Ti", 0.0808, 0.3135, 0.655], ["Sc", 0.4577, 0.5821, 0.3713], ["O", 0.0756, 0.0182, 0.999], ["Sc", 0.3915, 0.6875, 0.8671], ["O", 0.2468, 0.0748, 0.6211], ["N", 0.7665, 0.6296, 0.2664], ["O", 0.9618, 0.4393, 0.6447], ["N", 0.7661, 0.9418, 0.431], ["Ti", 0.9922, 0.3206, 0.3808], ["Sc", 0.6589, 0.9863, 0.0506], ["Ti", 0.8555, 0.76, 0.7011], ["Ti", 0.5686, 0.4542, 0.8578], ["Sc", 0.8671, 0.1082, 0.7107], ["Sc", 0.2188, 0.4475, 0.8683], ["O", 0.0124, 0.2065, 0.1044], ["O", 0.9209, 0.4722, 0.4025], ["O", 0.4011, 0.472, 0.9053], ["O", 0.0949, 0.2807, 0.4994], ["Sc", 0.4014, 0.0931, 0.5616], ["O", 0.0088, 0.7035, 0.6605], ["O", 0.6873, 0.1189, 0.6125], ["Ti", 0.9041, 0.478, 0.9476], ["Sc", 0.7371, 0.4729, 0.4001], ["O", 0.7696, 0.4908, 0.8444], ["O", 0.5027, 0.99, 0.6821], ["O", 0.5583, 0.8553, 0.9362], ["Sc", 0.5935, 0.9765, 0.3351], ["Sc", 0.172, 0.2868, 0.1226], ["O", 0.3699, 0.6554, 0.0434], ["Sc", 0.749, 0.7413, 0.4157], ["O", 0.1374, 0.7874, 0.0063], ["N", 0.3632, 0.7422, 0.3319], ["Sc", 0.9546, 0.587, 0.2444], ["O", 0.7805, 0.2758, 0.7452], ["O", 0.9477, 0.7047, 0.4035], ["O", 0.365, 0.0719, 0.9253], ["O", 0.1316, 0.5973, 0.4971], ["Ti", 0.7886, 0.4337, 0.6857], ["Ti", 0.6929, 0.7576, 0.905], ["O", 0.3215, 0.4777, 0.425], ["O", 0.5506, 0.6284, 0.8181], ["N", 0.0891, 0.3832, 0.2648], ["Ti", 0.9148, 0.0078, 0.4047], ["O", 0.2831, 0.1583, 0.1696], ["Ti", 0.6031, 0.2822, 0.6576], ["Sc", 0.5966, 0.6421, 0.628], ["N", 0.8842, 0.1941, 0.3317], ["O", 0.1364, 0.8638, 0.2332], ["O", 0.9284, 0.9837, 0.2205], ["O", 0.1149, 0.8806, 0.7822], ["O", 0.7775, 0.8647, 0.9981], ["Sc", 0.1275, 0.7677, 0.3986], ["O", 0.9076, 0.321, 0.9359], ["Sc", 0.0808, 0.7085, 0.8389], ["Sc", 0.6138, 0.2394, 0.1921], ["O", 0.3566, 0.8599, 0.8314], ["Sc", 0.7256, 0.2237, 0.9181], ["N", 0.6168, 0.4566, 0.6799], ["Sc", 0.269, 0.7524, 0.1578], ["O", 0.2411, 0.6254, 0.7827], ["O", 0.6143, 0.5883, 0.4479], ["O", 0.9043, 0.1164, 0.5333], ["O", 0.5663, 0.2898, 0.8241], ["Ti", 0.7522, 0.186, 0.4665], ["O", 0.8684, 0.4934, 0.1047], ["O", 0.8484, 0.9249, 0.6799], ["Ti", 0.3742, 0.0605, 0.0931], ["O", 0.5256, 0.545, 0.2077], ["O", 0.6671, 0.867, 0.2115], ["O", 0.0414, 0.9204, 0.4628], ["N", 0.7395, 0.335, 0.5273], ["Ti", 0.9642, 0.5945, 0.5399], ["O", 0.5869, 0.8117, 0.4975], ["N", 0.3007, 0.4336, 0.1584], ["Sc", 0.2159, 0.9373, 0.9159], ["O", 0.4388, 0.9786, 0.4292], ["O", 0.9375, 0.7491, 0.1414], ["Sc", 0.1403, 0.9436, 0.6166], ["O", 0.3215, 0.911, 0.0915], ["O", 0.1432, 0.6303, 0.2514], ["O", 0.6144, 0.073, 0.8969], ["Ti", 0.4804, 0.9786, 0.8434], ["O", 0.6969, 0.3807, 0.2604], ["O", 0.0556, 0.5316, 0.9103], ["Ti", 0.0347, 0.8855, 0.1141], ["O", 0.1599, 0.2956, 0.9456]]}, "run_times": ["r²SCAN and HSE06 on the channel in our DFT code, 2 runs (3 to 12 atoms): 22 to 28 s each on 16 vCPUs (AMD EPYC, Intel Xeon).", "melt, quench and vibrations of the glass with PET-MAD, 6 runs (109 atoms): 969 to 2,517 s each on 4 vCPUs (AMD EPYC, Intel Xeon).", "r²SCAN relaxation of the glass in our DFT code, 6 runs (109 atoms): 212 to 484 s each on 16 vCPUs (AMD EPYC).", "levels of the glass in our DFT code, once with HSE06 and twice with dielectric-dependent PBE0, 6 runs (109 atoms): 294 to 658 s each on 16 vCPUs (AMD EPYC, Intel Xeon).", "melt and quench of the film with PET-MAD, 16 runs (131 atoms): 797 to 1,098 s each on 4 vCPUs (Intel Xeon).", "relaxation of the sheet on the film with PET-MAD and D3, 16 runs (167 atoms): 340 to 648 s each on 4 vCPUs (AMD EPYC, Intel Xeon).", "r²SCAN+rVV10 relaxation of the stack in our DFT code, 16 runs (167 atoms): 54 to 185 s each on 16 vCPUs (AMD EPYC, Intel Xeon)."]}